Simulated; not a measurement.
{"formula": "LaSe2", "space_group": "P2_1/c", "property": "electric field gradients and quadrupole couplings", "method": {"name": "r²SCAN+rVV10", "program": "dft", "known_error": "In our tests on 74 crystals, 83 quadrupole couplings of various elements lay typically 10% from the measured ones, and within 25% four times in five, though small ones can be far off."}, "notes": ["The gradients are for atoms at rest. Vzz is the tensor's principal value of largest size. A coupling is the size of eQVzz/h, for the isotope's tabulated quadrupole moment Q (Stone, IAEA, INDC(NDS)-0833, 2021). A site's number counts its element's sites in the structure's order."], "caution": "The crystal's structure or ground state is in some doubt; see the notes after the results.", "values": {"sites": {"La": {"Vzz_1e21_V_per_m2": -5.05, "asymmetry": 0.65, "Vzz_axis": "towards a neighbouring Se", "isotope": "139La", "quadrupole_coupling_size_MHz": 25.2, "highest_NQR_line_MHz": 5.15}, "Se1": {"Vzz_1e21_V_per_m2": -5.91, "asymmetry": 0.67}, "Se2": {"Vzz_1e21_V_per_m2": 45.3, "asymmetry": 0.05}}}, "structure": {"cell": {"a": 8.584, "b": 4.263, "c": 8.514, "beta": 90.14}, "sites": [["La", "4e", 0.2235, 0.221, 0.3727], ["Se", "4e", 0.1344, 0.7417, 0.1253], ["Se", "4e", 0.4978, 0.6762, 0.384]], "relaxed_in": "r²SCAN+rVV10", "starting_structure": "a calculated one from the Materials Project"}, "ground_state": {"method": "r²SCAN+rVV10", "program": "dft", "energy_above_hull_meV_per_atom": 0, "magnetic_order": "none"}, "notes_on_the_results": {"notes": ["The remaining notes are on the crystal's structure and ground state.", "In r²SCAN+rVV10, a gap as narrow as this crystal's is often half the real one, or less."]}, "run_times": {"this_property": ["r²SCAN+rVV10 single point with electric field gradients (12 atoms, 108 k-points): 9 s on 16 vCPUs (AMD EPYC)."]}}